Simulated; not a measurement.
{"formula": "Na3AlF6", "space_group": "P2_1/c", "property": "an error bar on a formation energy", "method": {"name": "BEEF-vdW's ensemble, starting from the crystal as relaxed in r²SCAN", "program": "VASP 6.6.1", "settings": {"compare": "elements"}, "run_in": "BEEF-vdW", "as_run": ["Energies in BEEF-vdW, by VASP. Each spread is one standard deviation over its ensemble of functionals, with the structures and densities held.", "The crystal was relaxed again in BEEF-vdW, and its volume grew by 7.9%."], "by_quantity": ["formation energy: BEEF-vdW, with its ensemble's spread"], "in_general": "The crystal, its elements and competing phases are relaxed in BEEF-vdW, a trained functional with an ensemble of variants (Wellendorff et al., 2012). Of our 124 nonmagnetic compounds, 65% had a measured enthalpy within one spread. BEEF-vdW's formation enthalpies were 0.18 eV per atom too shallow for insulators, 0.12 for carbides, nitrides and borides, and about right for intermetallics. The spread misses errors that all variants share, as in NiO. VASP gives the energies, their parts, forces and stresses, and ASE makes the ensemble's members from the parts. Our own scripts step the structures to their minima, take differences between phases, and work out the members' spread and shares."}, "notes": ["Energies in BEEF-vdW, by VASP. Each spread is one standard deviation over its ensemble of functionals, with the structures and densities held.", "It wasn't set against any competing phase."], "values": {"formation_energy_in_BEEF-vdW_in_eV_per_atom": -3.262, "spread_of_the_formation_energy_over_BEEF-vdW's_ensemble_in_eV_per_atom": 0.253}, "structure": {"cell": {"a": 5.354, "b": 5.585, "c": 9.361, "beta": 124.57}, "sites": [["Na", "2a", 0, 0, 0], ["Na", "4e", 0.2289, 0.0582, 0.7467], ["Al", "2d", 0.5, 0, 0.5], ["F", "4e", 0.1767, 0.1749, 0.4512], ["F", "4e", 0.2687, 0.7307, 0.4333], ["F", "4e", 0.3897, 0.0478, 0.2799]], "relaxed_in": "r²SCAN", "starting_structure": "a measured one from the Crystallography Open Database"}, "notes_on_the_results": {"notes": ["The crystal was relaxed again in BEEF-vdW, and its volume grew by 7.9%.", "Formation energy: −3.262 eV per atom, with a spread of 0.253, from bcc Na (space group Im-3m), fcc Al (space group Fm-3m) and F₂ molecules."], "on_the_method": {"uncertainty_of_the_calculation": {"formation energy": "0.25 eV per atom"}}}, "run_times": {"this_calculation": ["VASP, BEEF-vdW single point, 2 runs (20 atoms): 22 s (24 k-points, light settings) and 1.7 min (90 k-points) on 32 vCPUs.", "The learned potential PET-OMat, finite-difference Hessian to precondition DFT's relaxation (20 atoms): 13 s on 4 vCPUs (AMD EPYC).", "VASP, BEEF-vdW relaxation (20 atoms, 24 k-points, 4 steps): 2.3 min on 32 vCPUs (Intel Xeon).", "VASP, BEEF-vdW single point with its error ensemble (20 atoms, 90 k-points): 96 s on 32 vCPUs (AMD EPYC).", "VASP, BEEF-vdW single point with its error ensemble, 3 runs: from 9 s (1 atom, 15×15×15 k-mesh) to 3.0 min (2 atoms, 1 k-point) on 16 vCPUs, summing to 3.4 min.", "Together these used 4.1 vCPU-hours."]}}